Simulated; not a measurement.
{"material": "amorphous Fe₄₀Ni₄₀B₂₀", "nominal_atomic_percent": {"B": 20.0, "Fe": 40.0, "Ni": 40.0}, "how_its_cells_were_made": "The learned potential PET-OMat-S 1.0 cooled 4 melts of about 100 atoms (starting temperature 2600 to 2800 K) at 72 to 77 K/ps, with its pressure corrected to DFT's, to 45% of their starting temperature, and then to 300 K in a few ps. VASP, in r²SCAN at one k-point, with collinear spin from a ferromagnetic start, then relaxed each glass's atoms and volume at 0 K. So fast a quench leaves more disorder than a real glass has, and the composition may really crystallise or unmix.", "cell": "Number 3 of 4. One cell's values scatter about the glass's.", "atoms_in_the_cell": {"B": 20, "Fe": 40, "Ni": 40}, "structure": {"method": "A learned potential's quench, relaxed in r²SCAN by VASP.", "cubic_cell_side_angstrom": 10.056, "positions_angstrom": {"B": [[5.63, 6.88, 5.39], [3.71, 0.17, 9.62], [5.39, 1.19, 2.85], [0.33, 7.66, 4.82], [5.39, 3.68, 7.52], [9.0, 3.97, 5.24], [6.89, 5.93, 4.46], [0.65, 0.99, 2.28], [9.29, 2.56, 4.25], [0.46, 9.22, 9.5], [6.6, 9.65, 0.53], [7.65, 8.8, 7.3], [0.51, 9.28, 7.54], [2.12, 7.55, 4.34], [5.13, 0.17, 6.71], [7.95, 3.95, 1.45], [8.42, 6.27, 8.37], [5.0, 7.41, 8.3], [2.85, 2.41, 5.27], [1.78, 5.0, 2.34]], "Fe": [[2.92, 3.8, 3.72], [1.32, 9.58, 3.95], [3.02, 2.21, 9.91], [5.04, 2.2, 6.0], [3.31, 6.53, 9.01], [7.66, 4.0, 3.6], [7.16, 8.3, 4.5], [8.08, 6.06, 2.6], [1.62, 2.91, 1.83], [3.36, 6.87, 6.32], [0.96, 3.43, 5.77], [0.24, 4.27, 3.55], [7.17, 0.47, 6.26], [0.34, 1.4, 0.17], [5.76, 3.39, 9.89], [5.5, 7.12, 3.24], [3.18, 0.46, 6.04], [5.77, 4.96, 2.07], [7.17, 2.43, 7.89], [1.74, 6.53, 0.83], [6.9, 4.13, 5.88], [4.0, 8.51, 4.62], [9.03, 0.53, 8.13], [9.21, 4.49, 7.22], [3.41, 4.72, 0.97], [7.74, 5.6, 0.28], [2.58, 2.45, 7.38], [1.87, 0.44, 8.56], [1.77, 5.11, 7.54], [2.7, 0.59, 1.6], [9.95, 4.84, 1.29], [0.68, 6.75, 2.94], [1.54, 5.72, 5.14], [7.53, 6.7, 6.53], [4.7, 1.57, 8.25], [6.89, 7.79, 1.41], [8.99, 6.01, 4.8], [9.19, 0.43, 4.0], [7.63, 1.62, 0.1], [9.4, 7.36, 0.76]], "Ni": [[4.23, 7.02, 1.28], [8.57, 9.52, 0.33], [9.22, 8.9, 5.95], [2.57, 8.71, 0.14], [8.9, 3.54, 9.62], [6.54, 10.01, 8.58], [5.72, 8.35, 6.69], [7.07, 4.76, 8.25], [1.72, 8.56, 6.1], [4.98, 5.21, 4.59], [4.22, 2.75, 1.87], [9.13, 2.35, 2.18], [0.3, 2.51, 8.02], [0.64, 9.22, 1.51], [9.15, 8.13, 8.43], [4.89, 9.31, 2.37], [5.23, 5.75, 7.15], [9.01, 8.34, 3.1], [3.53, 4.18, 6.12], [5.21, 0.97, 0.62], [2.7, 8.34, 2.51], [6.62, 2.54, 1.98], [7.21, 0.14, 2.39], [5.43, 5.81, 9.74], [8.81, 2.18, 6.17], [1.47, 7.71, 8.39], [3.18, 6.14, 3.27], [5.56, 0.16, 4.59], [0.77, 0.82, 6.23], [4.99, 8.66, 9.92], [3.8, 4.18, 8.64], [7.32, 1.78, 4.27], [0.08, 5.82, 9.11], [3.74, 9.04, 7.88], [5.32, 3.02, 3.91], [6.9, 7.56, 8.85], [0.03, 6.7, 6.79], [1.43, 3.95, 9.65], [1.2, 1.9, 3.97], [3.55, 1.2, 3.75]]}}, "density": {"method": "The volume that VASP's r²SCAN gave after the learned potential's quench.", "known_error": "Against 31 measured amorphous metals it was 3% high on average, and its root-mean-square error in a change was 9%.", "g_per_cm3": 7.84}}